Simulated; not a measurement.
{"property": "how strain changes a hop's barrier", "host": "wurtzite AlN", "formula": "AlN", "defect": "an interstitial C", "symbol": "C_i", "method": "Plane-wave PAW DFT, in a supercell of 160 sites with one k-point away from Γ, Gaussian smearing of 0.01 eV and no symmetry, at 0 K and without vibrations, dispersion or spin–orbit coupling. The starts are the lowest form and the highest saddle of the lowest path for long-range travel that a search with elastic bands had found in r²SCAN, without strain and with an older build. r²SCAN relaxed the atoms to 0.005 eV/Å without strain, and to 0.01 at each strain of the series. The saddle, to twice those forces, came from a minimum-mode search that tested its curvature and order once but not its ends, and was mostly followed by relaxations across that mode and our own Newton steps along it. HSE06 and PBEsol each moved the atoms again, without strain. Each method has its own lattice and elastic constants, and its cutoff's middle is 570 eV in r²SCAN, 510 eV in HSE06 and 510 eV in PBEsol. Each relaxed cell was searched for lower electronic states. A strained one starts from the unstrained structure and magnetic order, so another form may come lower under strain. Dipoles come from the stress less the perfect supercell's, averaged over the defect's own symmetry. Charged formation energies have Kumagai and Oba's correction, with r²SCAN's static permittivity and its slope in the strain. Their dipoles take the band edge's own slope, in place of the program's estimated offset. A barrier is a plain difference of energies.", "known_error": "This kind missed its check against measurements. The main methods missed five measured migration volumes, all small, by 93% of their mean size on average. Only one was in a host with a gap, germanium, where r²SCAN has the right sign but over twice the size. No saddle's anisotropy was checked. A migration volume can depend on the supercell's size, mostly in oxides and Ge. In r²SCAN a larger supercell changed 13 of 77 migration volumes by over 10% and 0.5 Å³, with a median of 19% among those. Ten of them were among the 32 in oxides, and two among the five in Ge.", "definitions": "Strain and stress are positive in tension. The conventional cell's a lies along x and its b in the plane of x and y, and tensors are listed as xx, yy, zz, yz, xz and xy. The elastic dipole is minus the formation energy's slope in the strain, with the atoms' chemical potentials fixed. The relaxation volume is that energy's slope in the pressure, where 1 Å³ is 6.24 meV/GPa. It's the crystal's change of volume at a fixed number of sites. An atom's listed neighbours are only its nearest, and may leave out bonds that are over about a tenth longer. A charged defect's values depend on where its electrons go, and have the Fermi level tied to the valence band's top unless they name the conduction band. Where a strain splits either edge, dipoles and slopes take its mean. The barrier is the saddle's energy over the lowest form's, which needn't lie beside it, and leaves out the defect's formation. The migration dipole is the saddle's less the mean over the lowest form's orientations, and a positive migration volume means that pressure raises the barrier. Under biaxial strain the crystal is a film on the named plane with a free face, and under uniaxial stress a bar along the named direction with free sides, both by linear elasticity. Slopes are for the printed orientation under each equivalent plane or direction. The series takes at each sign the one that lowers the energy most, as if the defect could turn, and does so for the form and the saddle separately, so it gives the easiest copy of this hop, which needn't be enough for long-range travel. The barrier's slopes hold only while a strain splits the lowest form's orientations by less than kT.", "notes": ["Another form lay within 0.15 eV of the lowest, and could fall below it under strain.", "This charge needn't be the stable one at a given Fermi level.", "Without strain, one such path runs only within one plane, or any equivalent one, and the search found none as low that spreads further."], "host_crystal": {"space_group": "P6_3mc", "a_b_c_Å": {"r²SCAN": [3.107, 3.107, 4.979], "HSE06": [3.105, 3.105, 4.968], "PBEsol": [3.113, 3.113, 4.982]}, "volume_per_atom_Å3": {"r²SCAN": 10.41, "HSE06": 10.37, "PBEsol": 10.45}, "bulk_modulus_GPa": {"r²SCAN": 210, "HSE06": 212, "PBEsol": 200}, "elastic_constants_in_r²SCAN_GPa": {"C11": 407, "C12": 137, "C13": 105, "C33": 383, "C44": 123, "C66": 135}, "band_gap_eV": {"r²SCAN": 4.91, "HSE06": 5.62, "PBEsol": 4.11}, "gap_under_pressure_meV_per_GPa": {"r²SCAN": 42.1, "HSE06": 43.7, "PBEsol": 41.2}}, "lowest_form": {"charge": 2, "net_spin_μB": 0, "structure_in_r²SCAN": {"point_group_within_0.1_Å": "3m", "in_words": "One C lies between the sites, with 1 N at 1.18 Å and 1 Al at 1.92 Å. The host's other largest moves are Al by 0.78 Å, N by 0.42 Å, Al by 0.31 Å and Al by 0.31 Å.", "nearest_atoms_Å": ["C 0.00 0.00 0.00", "N 0.00 0.00 1.18", "Al 0.00 0.00 -1.92", "Al 0.00 2.07 1.49", "Al -1.79 -1.04 1.49"]}, "Bader_charges_and_volumes_in_r²SCAN": "C +0.70 e and 8.9 Å³; the perfect host's Al +2.50 e and 3.7 Å³; the perfect host's N -2.50 e and 17.1 Å³", "elastic_dipole_eV": {"r²SCAN": [8.4, 8.4, 30.7, 0.0, 0.0, 0.0], "HSE06": [8.5, 8.5, 30.7, 0.0, 0.0, 0.0], "PBEsol": [7.7, 7.7, 29.5, 0.0, 0.0, 0.0]}, "relaxation_volume_Å3": {"r²SCAN": 12.8, "HSE06": 12.7, "PBEsol": 12.8}, "relaxation_volume_with_the_Fermi_level_at_the_conduction_band_Å3": {"r²SCAN": 26.3, "HSE06": 26.7, "PBEsol": 26.0}}, "saddle": {"charge": 2, "net_spin_μB": 0, "structure_in_r²SCAN": {"point_group_within_0.1_Å": "1", "in_words": "One C lies between the sites, with 1 N at 1.32 Å. The host's other largest moves are Al by 0.45 Å, Al by 0.38 Å and N by 0.32 Å.", "nearest_atoms_Å": ["C 0.00 0.00 0.00", "N 0.09 -1.08 0.75", "N -1.11 1.17 0.54", "Al 0.26 -1.18 -1.74", "Al -1.58 -0.42 1.45"]}, "Bader_charges_and_volumes_in_r²SCAN": "C +0.30 e and 7.6 Å³", "elastic_dipole_eV": {"r²SCAN": [6.7, -4.3, 28.9, 0.3, -1.1, 4.4], "HSE06": [7.0, -4.2, 28.7, 0.2, -1.1, 4.3], "PBEsol": [5.6, -3.8, 27.2, 0.6, -0.7, 3.9]}, "relaxation_volume_Å3": {"r²SCAN": 8.9, "HSE06": 8.8, "PBEsol": 8.7}, "relaxation_volume_with_the_Fermi_level_at_the_conduction_band_Å3": {"r²SCAN": 22.4, "HSE06": 22.8, "PBEsol": 21.9}}, "hop": {"largest_moves_between_its_ends": "C by (-0.3, 1.6, 0.1) Å", "barrier_eV": {"r²SCAN": 1.4, "HSE06": 1.36, "PBEsol": 1.09}, "migration_dipole_eV": {"r²SCAN": [-1.7, -12.7, -1.8, 0.3, -1.1, 4.4], "HSE06": [-1.5, -12.7, -2.0, 0.2, -1.1, 4.3], "PBEsol": [-2.1, -11.5, -2.3, 0.6, -0.7, 3.9]}, "migration_volume_Å3": {"r²SCAN": -4.0, "HSE06": -3.9, "PBEsol": -4.1}, "slopes_of_the_barrier": {"meV_per_%_of_biaxial_strain": {"(0 0 1)": {"r²SCAN": 134, "HSE06": 130, "PBEsol": 122}}, "meV_per_%_of_strain_under_uniaxial_stress": {"[1 0 0]": {"r²SCAN": -23, "HSE06": -26, "PBEsol": -18}, "[1 1 0]": {"r²SCAN": 34, "HSE06": 34, "PBEsol": 30}, "[0 1 0]": {"r²SCAN": 132, "HSE06": 131, "PBEsol": 117}}}, "classical_rates_with_an_assumed_prefactor_of_1e13_per_s": {"at_400_°C": {"log10_of_hops_per_s": {"r²SCAN": 2.5, "HSE06": 2.8, "PBEsol": 4.9}, "factor_at_1_GPa_of_pressure": {"r²SCAN": 1.5, "HSE06": 1.5, "PBEsol": 1.6}, "range_of_the_methods_in_decades": 2.4}, "at_1000_°C": {"log10_of_hops_per_s": {"r²SCAN": 7.4, "HSE06": 7.6, "PBEsol": 8.7}, "factor_at_1_GPa_of_pressure": {"r²SCAN": 1.3, "HSE06": 1.2, "PBEsol": 1.3}, "range_of_the_methods_in_decades": 1.2}}}, "agreement_of_the_methods": "Each of the defect's volumes and slopes has 3 methods. Of the 9 that aren't close to zero, they agree on every sign, and their range is a median 4% of the largest size.", "series_in_r²SCAN": {"hydrostatic_pressure": {"volume_change_%": [-1.5, 0.0, 1.5], "pressure_GPa": [3.24, 0.0, -3.05], "lowest_form": {"mean_distance_from_C_to_its_1_nearest_N_Å": [1.184, 1.184, 1.183]}, "saddle": {"mean_distance_from_C_to_its_1_nearest_N_Å": [1.324, 1.322, 1.313]}, "barrier_eV": [1.32, 1.402, 1.472]}, "biaxial_strain_on_(0 0 1)": {"strain_%": [-2.0, -1.0, 0.0, 1.0, 2.0], "stress_GPa": [-10.58, -5.08, 0.0, 4.68, 8.97], "volume_change_per_unit_strain": 1.45, "lowest_form": {"mean_distance_from_C_to_its_1_nearest_N_Å": [1.183, 1.183, 1.184, 1.183, 1.183]}, "saddle": {"mean_distance_from_C_to_its_1_nearest_N_Å": [1.312, 1.317, 1.322, 1.322, 1.31]}, "barrier_eV": [1.113, 1.263, 1.402, 1.53, 1.635]}, "uniaxial_stress_along_[1 0 0]_unless_another_is_named": {"strain_%": [-1.0, 0.0, 1.0], "stress_GPa": [-3.56, 0.0, 3.39], "volume_change_per_unit_strain": 0.52, "lowest_form": {"mean_distance_from_C_to_its_1_nearest_N_Å": [1.183, 1.184, 1.184]}, "saddle": {"direction": ["[0 1 0]", null, "[1 0 0]"], "mean_distance_from_C_to_its_1_nearest_N_Å": [1.316, 1.322, 1.316]}, "barrier_eV": [1.269, 1.402, 1.376]}}, "run_times": ["r²SCAN relaxation and search for lower states of the perfect supercell, in the DFT code (160 atoms): 79 s on 8 vCPUs (AMD EPYC).", "r²SCAN relaxation and search for lower states, in the DFT code (161 atoms): 127 s on 8 vCPUs (AMD EPYC).", "r²SCAN relaxations and searches for lower states under strain of the perfect supercell, in the DFT code, 4 runs (160 atoms): 119 to 241 s each on 8 vCPUs (AMD EPYC).", "r²SCAN relaxations and searches for lower states under strain, in the DFT code (161 atoms): 777 s on 8 vCPUs (AMD EPYC).", "r²SCAN saddle search and search for lower states, in the DFT code (161 atoms): 405 s on 8 vCPUs (AMD EPYC).", "r²SCAN saddle searches and searches for lower states under strain, in the DFT code (161 atoms): 975 s on 8 vCPUs (AMD EPYC).", "HSE06 relaxation and search for lower states of the perfect supercell, in the DFT code (160 atoms): 27 s on one H200.", "HSE06 relaxation and search for lower states, in the DFT code (161 atoms): 33 s on one H200.", "HSE06 saddle search and search for lower states, in the DFT code (161 atoms): 112 s on one H200.", "PBEsol relaxation and search for lower states of the perfect supercell, in the DFT code (160 atoms): 36 s on 8 vCPUs (AMD EPYC).", "PBEsol relaxation and search for lower states, in the DFT code (161 atoms): 61 s on 8 vCPUs (AMD EPYC).", "PBEsol saddle search and search for lower states, in the DFT code (161 atoms): 128 s on 8 vCPUs (AMD EPYC)."]}